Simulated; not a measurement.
{"fragment": "CHCNH2", "formula": "C2H3N", "face": "Co(0001)", "about": "Part of a network of reactions for the thermal atomic layer deposition of Co on itself. The slab was cut from the crystal at rev-vdW-DF2's lattice (a = 2.478, c = 4.003 Å), and is 6.0 Å thick, with its lowest 50% of atoms held. It's a magnet in rev-vdW-DF2, with up to 1.7 μB on an atom, and the learned potentials that proposed its structures take no spin. In rev-vdW-DF2's tests of this slab with Cl, CO and an adatom, a finer k-mesh than the energies' moved an energy of adsorption by up to 0.02 eV (1.2%), a wider cell (where the site was the same) by 0.01 eV (0.7%), and more held layers by 0.02 eV (0.9%), where the percentages are of those energies' mean size. r²SCAN+rVV10 makes the clean slab a stronger magnet than rev-vdW-DF2 does (1.80 μB an atom against 1.67), and can stand apart on it: counted from CH₄ and H₂, it puts a C atom 0.67 eV higher, against at most 0.13 on the pure metals without spin.", "method": "Plane-wave PAW DFT. rev-vdW-DF2 made the structures and vibrations, from starts that learned potentials proposed, and r²SCAN+rVV10, optB88-vdW and RPBE are single points on those structures. optB88-vdW is close kin to rev-vdW-DF2, so their agreement shows little, and RPBE has no dispersion, so it binds large fragments too weakly. A star marks what is adsorbed. Each fragment is alone in its cell on a clean face, where a film that grows is crowded and rough. Energies are electronic, with no zero-point energy unless they say so. The slab is Co64, with its lowest 32 atoms held, in a cell of 0.85 nm² by 22.5 Å, with a dipole correction. Its k-mesh is 2×2 shifted for structures and 3×3 shifted for energies, which are extrapolated from a Gaussian smearing of 0.2 eV. Each energy had a search for lower electronic states. rev-vdW-DF2's also tested for a magnet, and the other methods have spin only where it found one. Free molecules and solids were relaxed in rev-vdW-DF2 too, in cells and meshes of their own, and each method has one cutoff for them and the slab. Atoms count as bonded within 1.22 times the sum of their covalent radii plus 0.1 Å, and hollows of different stacking aren't told apart. Wavenumbers are with the slab held still, so by the reduced mass the stretch of a bond to one of its atoms is too low, by up to about half where that atom is much the lighter.", "search": "The learned potential PET-MAD relaxed 112 starts, which were made by docking it at random sites. It then tried 64 changes to the lowest. Another learned potential relaxed 144 more starts. DFT relaxed 2 of the proposed structures.", "known_errors": ["Against 9 binding energies of H, O and small molecules on Ru, Rh and Ir, derived from measurements, the mean absolute error was 0.33 eV (29% of the mean size) in rev-vdW-DF2, 0.49 (43%) in r²SCAN+rVV10, 0.33 (29%) in optB88-vdW and 0.29 (25%) in RPBE. In rev-vdW-DF2, all of them were too strong. RPBE's error is mostly that of NH₃ and two alkanes, which it binds too weakly or not at all. In rev-vdW-DF2, 7 differences between them of over 0.2 eV (0.61 on average) were 25% off, and 100% had the right sign. So rev-vdW-DF2 missed our pass mark (0.2 eV and 25%, with differences under 50% off and 85% right in sign). Trends between faces are barely tested. No measured case had a halogen, a precursor or a large ligand, or was on Mo or a compound.", "A random 75 early fragments were searched again, about three times as hard and from another seed. In rev-vdW-DF2 that found a state over 0.1 eV lower (3% of a mean formation energy) in 6 of them, by at most 0.8 eV. The larger ones among them had had about 50 to 65 starts on PET-MAD, where later ones have 112."], "adsorption_energy_eV": {"reaction": "CHCNH2(g) → CHCNH2*", "rev-vdW-DF2": -3.13, "r²SCAN+rVV10": -3.29, "optB88-vdW": -2.98, "RPBE": -2.11, "range": "1.18 eV, 41% of their mean size (0.31 eV without RPBE)", "signs": "agree"}, "formation_energy_eV": {"reaction": "2 CH4(g) + NH3(g) → CHCNH2* + 4 H2(g)", "rev-vdW-DF2": 1.97, "r²SCAN+rVV10": 2.3, "optB88-vdW": 2.06, "RPBE": 3.15, "range": "1.18 eV, 50% of their mean size (0.33 eV without RPBE)", "signs": "agree"}, "desorption": {"about": "Whole, by detailed balance with an ideal gas, assuming that every collision sticks with no barrier, on 15 sites a nm². It may react sooner. The adsorbate's atoms vibrate harmonically on a rigid slab, with imaginary modes and those under 50 cm⁻¹ raised to that, which understates the entropy of what is loosely bound.", "°C": [200, 300, 400], "rev-vdW-DF2_zero_point_change_on_adsorbing_eV": 0.04, "free_energy_of_adsorption_at_10_Pa_eV": {"rev-vdW-DF2": [-1.81, -1.54, -1.27], "r²SCAN+rVV10": [-1.96, -1.69, -1.43], "optB88-vdW": [-1.66, -1.39, -1.12], "RPBE": [-0.79, -0.52, -0.25]}, "log10_rate_constant_per_s": {"rev-vdW-DF2": [-15.2, -9.5, -5.5], "r²SCAN+rVV10": [-16.8, -10.8, -6.6], "optB88-vdW": [-13.5, -8.1, -4.4], "RPBE": [-4.3, -0.5, 2.2], "range": [12.5, 10.3, 8.8], "range_without_RPBE": [3.3, 2.7, 2.2]}}, "in_rev-vdW-DF2": {"bonded": "C to 3 Co (×2)", "bonds_to_the_slab_Å": {"C1–Co(s)": [2.0, 2.01, 2.01], "C3–Co(s)": [2.0, 2.12, 2.15]}, "own_bonds_Å": {"C1–H2": 1.1, "C1–C3": 1.42, "C3–N4": 1.37, "N4–H5": 1.01, "N4–H6": 1.02}, "bader_charge_e": -0.6, "bader_charges_e": {"C1": -0.48, "H2": 0.05, "C3": 0.14, "N4": -1.1, "H5": 0.4, "H6": 0.38}, "work_function_eV": {"clean": 5.21, "with_it": 4.21}, "d_band_centre_of_the_bonded_atoms_when_clean_eV": -1.39, "moment_of_the_cell_μB": {"clean": 106.89, "with_it": 105.33}, "largest_move_of_a_slab_atom_Å": 0.11, "wavenumbers_cm-1": "82 164 183 247 296 338 380 485 558 737 958 999 1174 1310 1573 2925 3420 3557", "poses_and_their_eV_above_it_on_the_structures_mesh": [["C to 3 Co (×2)", 0.0], ["C to 3 Co (×2); N to 1 Co", 0.02]], "structure_Å": "C1 0.00 0.00 1.40; H2 0.00 0.64 2.30; C3 -0.03 -1.41 1.55; N4 -0.07 -2.00 2.78; H5 0.01 -3.01 2.87; H6 0.12 -1.45 3.62; Co(s) 0.00 1.48 0.04; Co(s) 1.33 -0.66 0.06; Co(s) -1.33 -0.66 0.06; Co(s) 0.00 -2.74 0.06"}, "run_times": ["a search for a fragment's poses with the learned potential PET-MAD (70 atoms): 391 s on 16 vCPUs (Intel Xeon).", "relaxations with a learned potential, and not DFT (70 atoms): 17 s on one shared H100.", "rev-vdW-DF2 relaxation of a slab, 3 runs (64 to 70 atoms): 82 to 287 s each on 16 vCPUs (Intel Xeon).", "rev-vdW-DF2 single point on a slab, with a search for lower electronic states, 4 runs (64 to 70 atoms): 138 to 786 s each on 16 vCPUs (Intel Xeon).", "r²SCAN+rVV10 single point on a slab, with a search for lower electronic states, 2 runs (64 to 70 atoms): 241 to 284 s each on 16 vCPUs (AMD EPYC).", "optB88-vdW single point on a slab, with a search for lower electronic states, 2 runs (64 to 70 atoms): 249 to 277 s each on 16 vCPUs (Intel Xeon).", "RPBE single point on a slab, with a search for lower electronic states, 2 runs (64 to 70 atoms): 121 to 124 s each on 16 vCPUs (AMD EPYC).", "rev-vdW-DF2 force constants of an adsorbate by finite differences in the DFT code (70 atoms): 1,452 s on 16 vCPUs (Intel Xeon)."]}